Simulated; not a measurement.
{"formula": "Sr2LaInO", "space_group": "P4/mmm", "property": "plasma frequency and Fermi velocity", "method": {"name": "r²SCAN+rVV10", "program": "The DFT code and BoltzTraP2 26.3.1", "known_error": "In our tests on 28 metals, its plasma frequencies missed the measured ones by 13% in the median and were mostly too high, most of all in the magnets Fe and FeSn, at 1.7 and 2.6 times the measured."}, "notes": ["BoltzTraP2 interpolated the bands from 2366 irreducible k-points. The sums over the Fermi surface are at 300 K, without spin–orbit coupling. The plasma frequency is Drude's, unscreened. All electrons are taken to have one mean free path λ, which isn't calculated. Correlations that make electrons heavier are left out."], "caution": "Some of these results are doubtful; see the notes after them.", "values": {"plasma_frequency_eV": 0.83, "rms_fermi_velocity_1e5_m_per_s": 2.27, "resistivity_times_mean_free_path_1e-16_ohm_m2": 183, "lowest_plasma_frequency_eV": 0.59, "highest_plasma_frequency_eV": 0.93, "resistivity_times_mean_free_path_along_best_axis_1e-16_ohm_m2": 151, "resistivity_times_mean_free_path_along_worst_axis_1e-16_ohm_m2": 312}, "structure": {"cell": {"a": 5.118, "c": 5.146}, "sites": [["Sr", "2e", 0, 0.5, 0.5], ["La", "1a", 0, 0, 0], ["In", "1c", 0.5, 0.5, 0], ["O", "1b", 0, 0, 0.5]], "relaxed_in": "r²SCAN+rVV10", "starting_structure": "a calculated one from the Alexandria database"}, "ground_state": {"method": "r²SCAN+rVV10", "program": "dft", "energy_above_hull_meV_per_atom": 3, "magnetic_order": "none"}, "notes_on_the_results": {"notes": ["The plasma frequency is 0.93 eV in the ab plane and 0.59 along c, with a root mean square of 0.83. On their own k-mesh, these sums have 0.14 states per eV and atom at the Fermi level.", "The resistivity times λ is 151 × 10⁻¹⁶ Ω m² in the ab plane and 312 along c, with a harmonic mean of 183.", "In this method it has few carriers, whose number rests on a slight overlap of the bands, so these figures are only rough.", "The remaining notes are on the crystal's structure and ground state.", "The ground state's bands, in r²SCAN+rVV10, touch or overlap only slightly, and that functional can close a real gap."]}, "run_times": {"this_property": ["r²SCAN+rVV10 single point with band energies, 2 runs (5 atoms, 320 k-points): 11 s (bands at 70 k-points) and 12 s (bands at 150 k-points) on 4 vCPUs (AMD EPYC).", "r²SCAN+rVV10 single point with band energies, 7 runs (5 atoms, 320 k-points): from 5 s (bands at 364 k-points) to 23 s (bands at 2,366 k-points) on 16 vCPUs (AMD EPYC), summing to 69 s.", "BoltzTraP2, band interpolation and Boltzmann transport, 5 runs (5 atoms, 5 bands): from 3 s (70 irreducible k-points) to 41 s (2,366 irreducible k-points) on 4 vCPUs (AMD EPYC), summing to 57 s.", "Together these used 24 vCPU-minutes."]}}